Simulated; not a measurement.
{"series": "added X (14.7 per nm², or 3/2 for each (1×1) cell of the unreconstructed face), on bare HfN(100)", "what_changes": "the halogen X", "about": "These values are gathered from the members' own records, and the series may have further members that aren't given here. A pair of members is compared in the methods that have both. The methods disagree on it if two put it in opposite orders, each by more than any stated margin, and it's otherwise too close to tell if one is within that margin. Signs are counted likewise. A percentage is null where the mean size is within the margin. Agreement between methods doesn't show that they're right.", "quantities": [{"quantity": "the mean energy of 1/2 X₂(g) → X(surface), in eV", "methods_and_checks": ["r²SCAN+rVV10, on the lowest structures that a search on learned potentials and DFT's relaxations found. A mean or a change counts from the starting surface. RPBE and rev-vdW-DF2 are single points on the r²SCAN+rVV10 structures and lattice, and of those only rev-vdW-DF2 has dispersion. The cell keeps the untreated lattice, so a modified layer can be strained. Energies have no zero-point, thermal or spin–orbit terms, and none is a barrier. These values haven't been checked against measurements."], "members": [{"member": "F", "note": "Back bonds broken in the cell: 9. Added atoms that lie beneath a neighbour: 1. Atoms other than H, N, O, S and halogens that lie over 1.2 Å from the starting places that they best match: 2 Hf (up to 3.0 Å; 1 lifted by over 1.5 Å, and at most 2.5). Its own record lists a doubt.", "r²SCAN+rVV10": -5.05, "RPBE": -4.39, "rev-vdW-DF2": -4.64}, {"member": "Cl", "note": "Back bonds broken in the cell: 10. Added atoms that lie beneath a neighbour: 5. Atoms other than H, N, O, S and halogens that lie over 1.2 Å from the starting places that they best match: 2 Hf (up to 5.8 Å; 2 lifted by over 1.5 Å, and at most 4.7). Its own record lists a doubt.", "r²SCAN+rVV10": -2.7, "RPBE": -2.2, "rev-vdW-DF2": -2.37}, {"member": "Br", "note": "Back bonds broken in the cell: 28. Added atoms that lie beneath a neighbour: 0. Atoms other than H, N, O, S and halogens that lie over 1.2 Å from the starting places that they best match: 4 Hf (up to 4.4 Å; 4 lifted by over 1.5 Å, and at most 3.8). New bonds among the surface's own atoms: 4 Hf–N. Its own record lists a doubt.", "r²SCAN+rVV10": -2.21, "RPBE": -1.6, "rev-vdW-DF2": -1.86}], "agreement": {"margin": 0.03, "all methods": {"on_each_member's_sign": {"agree": 3, "disagree": 0}, "on_each_pair's_order": {"agree": 3, "disagree": 0}}, "RPBE against r²SCAN+rVV10": {"on_each_member's_sign": {"agree": 3, "disagree": 0}, "on_each_pair's_order": {"agree": 3, "disagree": 0}, "mean_difference": 0.59, "mean_absolute_difference_as_percent_of_the_mean_size": 17.8, "mean_absolute_difference_in_changes_between_members_as_percent_of_their_mean_size": 5.6}, "rev-vdW-DF2 against r²SCAN+rVV10": {"on_each_member's_sign": {"agree": 3, "disagree": 0}, "on_each_pair's_order": {"agree": 3, "disagree": 0}, "mean_difference": 0.363, "mean_absolute_difference_as_percent_of_the_mean_size": 10.9, "mean_absolute_difference_in_changes_between_members_as_percent_of_their_mean_size": 2.8}}}, {"quantity": "the change of the work function, in eV", "methods_and_checks": ["r²SCAN+rVV10, on the lowest structures that a search on learned potentials and DFT's relaxations found. A mean or a change counts from the starting surface. RPBE and rev-vdW-DF2 are single points on the r²SCAN+rVV10 structures and lattice, and of those only rev-vdW-DF2 has dispersion. The cell keeps the untreated lattice, so a modified layer can be strained. Energies have no zero-point, thermal or spin–orbit terms, and none is a barrier. These values haven't been checked against measurements. A rebuilt layer's shift of levels depends on the structure that its search ended in, which all the methods share. In 76 such layers a second search moved it by a mean 22% (0.24 eV) in r²SCAN+rVV10, and by up to 2 eV, with a change of sign. It moved 78 plain overlayers' shifts by a mean 4%, and seven of those by 0.05 to 0.5 eV."], "members": [{"member": "F", "note": "Its own record lists a doubt.", "r²SCAN+rVV10": 3.31, "RPBE": 3.31, "rev-vdW-DF2": 3.09}, {"member": "Cl", "note": "Its own record lists a doubt.", "r²SCAN+rVV10": 3.53, "RPBE": 3.56, "rev-vdW-DF2": 3.22}, {"member": "Br", "note": "Its own record lists a doubt.", "r²SCAN+rVV10": 2.32, "RPBE": 2.4, "rev-vdW-DF2": 2.1}], "agreement": {"margin": 0.03, "all methods": {"on_each_member's_sign": {"agree": 3, "disagree": 0}, "on_each_pair's_order": {"agree": 3, "disagree": 0}}, "RPBE against r²SCAN+rVV10": {"on_each_member's_sign": {"agree": 3, "disagree": 0}, "on_each_pair's_order": {"agree": 3, "disagree": 0}, "mean_difference": 0.0367, "mean_absolute_difference_as_percent_of_the_mean_size": 1.2, "mean_absolute_difference_in_changes_between_members_as_percent_of_their_mean_size": 6.6}, "rev-vdW-DF2 against r²SCAN+rVV10": {"on_each_member's_sign": {"agree": 3, "disagree": 0}, "on_each_pair's_order": {"agree": 3, "disagree": 0}, "mean_difference": -0.25, "mean_absolute_difference_as_percent_of_the_mean_size": 8.2, "mean_absolute_difference_in_changes_between_members_as_percent_of_their_mean_size": 7.4}}}, {"quantity": "the energy to take off HfX₄(g), in eV", "methods_and_checks": ["r²SCAN+rVV10. Each value is one local removal from the lowest structure that a search found, with ligands from within 5 Å. What stays behind was only relaxed, so a value is an upper bound, and can jump by several eV between members with the atom that was within reach and how well its hole heals. All the methods share those structures, so their agreement doesn't make such a jump a trend in etching. None has been checked against a measurement. RPBE and rev-vdW-DF2 are single points on the r²SCAN+rVV10 structures and lattice, and of those only rev-vdW-DF2 has dispersion. The cell keeps the untreated lattice, so a modified layer can be strained. Energies have no zero-point, thermal or spin–orbit terms, and none is a barrier."], "members": [{"member": "F", "note": "Bonds cut: 1 Hf–N and 9 Hf–F. It had 4 of its 4 ligands, but by the net change it left 2 of those behind, and took 2 from other atoms. Its own record lists a doubt.", "r²SCAN+rVV10": 3.74, "RPBE": 0.53, "rev-vdW-DF2": 2.75}, {"member": "Cl", "note": "Bonds cut: 2 Hf–Cl. It had 4 of its 4 ligands already. Its own record lists a doubt.", "r²SCAN+rVV10": 1.43, "RPBE": -0.39, "rev-vdW-DF2": 1.2}, {"member": "Br", "note": "Bonds cut: 4 Hf–Br and 2 Hf–N. It had 4 of its 4 ligands already. Its own record lists a doubt.", "r²SCAN+rVV10": 6.92, "RPBE": 3.53, "rev-vdW-DF2": 6.22}], "agreement": {"margin": 0.03, "all methods": {"on_each_member's_sign": {"agree": 2, "disagree": 1}, "on_each_pair's_order": {"agree": 3, "disagree": 0}}, "RPBE against r²SCAN+rVV10": {"on_each_member's_sign": {"agree": 2, "disagree": 1}, "on_each_pair's_order": {"agree": 3, "disagree": 0}, "mean_difference": -2.81, "mean_absolute_difference_as_percent_of_the_mean_size": 69.6, "mean_absolute_difference_in_changes_between_members_as_percent_of_their_mean_size": 28.6}, "rev-vdW-DF2 against r²SCAN+rVV10": {"on_each_member's_sign": {"agree": 3, "disagree": 0}, "on_each_pair's_order": {"agree": 3, "disagree": 0}, "mean_difference": -0.64, "mean_absolute_difference_as_percent_of_the_mean_size": 15.9, "mean_absolute_difference_in_changes_between_members_as_percent_of_their_mean_size": 13.8}}}]}